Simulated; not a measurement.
{"formula": "Y3PS6", "space_group": "Cmc2_1", "property": "refractive index and optical absorption", "method": {"name": "r²SCAN by independent particles, moved to HSE06's gap, without excitons, local fields, phonons or spin–orbit coupling", "program": "dft", "known_error": "In our tests on 54 crystals with direct gaps over 1.2 eV, it missed the refractive index measured below the gap by 3% on average, while Abbe numbers were about a quarter too high, and absorption near the edge was often only half the measured."}, "notes": ["The onsets share the error of HSE06's gap. In our tests on 150 semiconductors to which it gave 1 to 4 eV, HSE06 missed the measured gap by 0.3 eV on average, and was up to about 1 eV too narrow in ionic ones.", "Coordinates of k are in the reciprocal axes of the conventional cell.", "The remaining notes are on the crystal's structure and ground state.", "The gap in r²SCAN is typically 20 to 30% too narrow, by our tests."], "structure": {"cell": {"a": 10.491, "b": 12.96, "c": 7.002}, "sites": [["Y", "4a", 0, 0.1009, 0], ["Y", "8b", 0.1876, 0.3972, 0.0666], ["P", "4a", 0, 0.3196, 0.6537], ["S", "4a", 0, 0.2792, 0.2023], ["S", "4a", 0, 0.4684, 0.8038], ["S", "8b", 0.1589, 0.2426, 0.7804], ["S", "8b", 0.1636, 0.0222, 0.2827]], "relaxed_in": "r²SCAN", "starting_structure": "a calculated one from the Alexandria database"}, "values": {"refractive_index_at_long_wavelengths": 2.48, "electronic_permittivity": 6.17, "refractive_index_at_589_nm": 2.67, "refractive_index_at_589_nm_by_polarisation": {"along a": 2.67, "along b": 2.68, "along c": 2.67}, "birefringence_at_long_wavelengths": 0.037, "birefringence_at_589_nm": 0.007, "abbe_number": null, "onset_of_direct_absorption_at_1_per_μm_eV": 2.64, "onset_above_band_gap_eV": 0.21, "onset_of_direct_absorption_at_10_per_μm_eV": 3.11, "direct_absorption_at_589_nm_per_μm": 0, "efficiency_of_an_ideal_solar_cell_0.5_μm_thick_by_direct_absorption_percent": 8.9}, "ground_state": {"method": "r²SCAN", "program": "dft", "energy_above_hull_meV_per_atom": 108, "magnetic_order": "none"}, "notes_on_the_results": {"notes": ["Every transition is moved up by 0.57 eV, which makes the least direct gap 2.62 eV, as in HSE06. The band gap in HSE06 is 2.43 eV, and without phonons nothing is absorbed between the two.", "The transition across r²SCAN's least direct gap, at a point near k = (0.13, 0.01, 0.32), is weak: its Kane energy 2|p|²/m is 0.05 eV, as a mean over polarisations (0.00 along a, 0.14 along b and 0.00 along c). The first transition at that point whose mean Kane energy is 1 eV or more lies 1.98 eV higher.", "Some polarisation reaches 1 per μm at 2.63 eV, and at 2.76 eV all of them do, a spread of 0.13 eV. By axis, it is first reached at 2.76 eV along a, 2.63 eV along b and 2.64 eV along c.", "Up to 10 eV, the mean ε₂, smoothed by 0.1 eV, has a peak of 8.5 at 6.4 eV.", "The mean index rises by 0.2269 from 656 to 486 nm, for an Abbe number of 7.4, which doesn't count, since the crystal absorbs at or near those wavelengths.", "Sunlight (AM1.5G) offers 7.1 mA/cm² above the band gap of 2.43 eV, of which a film 500 nm thick on a mirror, with no reflection at its front, absorbs 4.6 by direct transitions. With only the radiative loss of a perfect absorber with that gap, a film's efficiency would be 8.9%."]}, "run_times": {"this_property": ["HSE06 single point with band energies (20 atoms, 36 k-points, bands at 9 k-points): 29 s on 32 vCPUs (AMD EPYC).", "r²SCAN single point with independent-particle optics (20 atoms, 36 k-points, 192 bands, k·p interpolation between the k-points): 1.7 min on 4 vCPUs (AMD EPYC).", "r²SCAN single point with independent-particle optics (20 atoms, 36 k-points, 1 k-point for the optics, 65 empty bands): 42 s on 4 vCPUs (AMD EPYC).", "Together these used 25 vCPU-minutes."]}}